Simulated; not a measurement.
{"formula": "K2PbZnCl6", "space_group": "R-3", "property": "refractive index and optical absorption", "method": {"name": "r²SCAN with spin–orbit coupling, by independent particles, with the shift that would give HSE06's gap without the coupling, and without excitons, local fields or phonons", "program": "dft", "known_error": "In our tests it missed 15 measured gaps of compounds of Tl, Pb or Bi by 0.4 eV on average, mostly too low, and eight refractive indices were 4% too high."}, "notes": ["Each transition is smeared by 0.1 eV, which limits how well an onset is placed.", "In our tests on five halides of Tl or Pb, HSE06's gap with the coupling was 0.4 to 1.0 eV narrower than the measured one.", "The remaining notes are on the crystal's structure and ground state.", "Without spin–orbit coupling, the gap in r²SCAN+rVV10 of a halide of Tl or Pb is typically about 10% too narrow.", "With spin–orbit coupling a gap in r²SCAN+rVV10 is usually too narrow, so it needn't be nearer the real one than the gap without."], "structure": {"cell": {"a": 7.412, "c": 17.22}, "sites": [["K", "6c", 0, 0, 0.2654], ["Pb", "3a", 0, 0, 0], ["Zn", "3b", 0, 0, 0.5], ["Cl", "18f", 0.0336, 0.4318, 0.2475]], "relaxed_in": "r²SCAN+rVV10", "starting_structure": "a calculated one from the Alexandria database"}, "values": {"refractive_index_at_long_wavelengths": 1.86, "electronic_permittivity": 3.45, "refractive_index_at_589_nm": 1.92, "refractive_index_at_589_nm_by_polarisation": {"across c": 1.93, "along c": 1.88}, "birefringence_at_long_wavelengths": 0.044, "birefringence_at_589_nm": 0.049, "abbe_number": 20, "onset_of_direct_absorption_at_1_per_μm_eV": 4.31, "onset_above_band_gap_eV": 0.55, "onset_of_direct_absorption_at_10_per_μm_eV": 4.31, "direct_absorption_at_589_nm_per_μm": 0, "efficiency_of_an_ideal_solar_cell_0.5_μm_thick_by_direct_absorption_percent": 0.0}, "ground_state": {"method": "r²SCAN+rVV10", "program": "dft", "energy_above_hull_meV_per_atom": 62, "magnetic_order": "none"}, "notes_on_the_results": {"notes": ["Every transition is moved up by 0.59 eV, which without the coupling would make the least direct gap 4.64 eV, as in HSE06. The coupling narrows r²SCAN's least direct gap by 0.33 eV, to 3.72 eV, which the shift makes 4.31 eV. It narrows r²SCAN's band gap by 0.32 eV, and the same change turns the 4.09 eV in HSE06 into 3.77 eV.", "Up to 11 eV, the mean ε₂, smoothed by 0.1 eV, has peaks of 4.1 at 4.4 eV, 4.7 at 5.4 eV, 3.8 at 6.6 eV and 5.4 at 10.1 eV.", "Without the coupling, by the same functional and shift, absorption would reach 1 per μm at 4.64 eV, which is 0.55 eV above its band gap of 4.09 eV; the index at 589 nm would be 1.88; the Abbe number would be 23.8; a film's efficiency would be 0.0%."]}, "run_times": {"this_property": ["r²SCAN single point, 2 runs (10 atoms): 8 s (50 k-points) and 19 s (162 k-points) on 4 vCPUs (Intel Xeon).", "r²SCAN single point with band energies, 2 runs (10 atoms, 50 k-points): 14 s (bands at 14 k-points) and 27 s (bands at 42 k-points) on 4 vCPUs (Intel Xeon).", "HSE06 single point with band energies (10 atoms, 3×3×3 k-mesh, bands at 3 k-points): 11 s on 16 vCPUs (Intel Xeon).", "r²SCAN+SOC single point with band energies (10 atoms, 50 k-points, with a search for the band edges over many further k-points): 5 s on 16 vCPUs (AMD EPYC).", "r²SCAN+SOC single point with independent-particle optics (10 atoms, 80 k-points, 2,160-point k-mesh for the optics, 186 bands): 7.5 min on 16 vCPUs (Intel Xeon).", "r²SCAN single point with independent-particle optics (10 atoms, 80 k-points, 2,160-point k-mesh for the optics, 93 bands): 75 s on 16 vCPUs (Intel Xeon).", "r²SCAN single point with independent-particle optics (10 atoms, 4×4×4 k-mesh, 93 bands, k·p interpolation between the k-points): 46 s on 4 vCPUs (Intel Xeon).", "Together these used 2.5 vCPU-hours."]}}